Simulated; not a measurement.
{"formula": "Sr3Ca5Mn5Ti3O24", "space_group": "P1", "property": "Bader charges", "method": {"name": "r²SCAN+U (U = 1.7 eV on Mn and 1.4 eV on Ti), with Bader's analysis of the density", "program": "our DFT code", "known_error": "In our tests on over 100 crystals, our DFT code's and VASP's mean charges of an element differed by 0.01 e in the median, and by about 0.3 e at most, in perchlorates, where our DFT code's match a calculation with all the electrons."}, "notes": ["Sites are numbered by element in the order of the structure's list, and are given only where an element's atoms differ by 0.05 e or more.", "A Bader charge is not an oxidation state: in a salt it's usually smaller, and in an alloy it also counts how the atoms share the space.", "Our own script averages the atoms' charges, and gives any maximum of the density on a bond between two like atoms of a non-metal or metalloid to those atoms.", "The remaining notes are on the crystal's structure and ground state.", "In our tests on oxides, the gap in r²SCAN with a U missed measured ones by 0.5 eV on average, and was about as often too wide as too narrow.", "r²SCAN+U can choose the wrong magnetic order, or give one to a crystal that really has none."], "caution": "The crystal's structure or ground state is in some doubt; see the notes after the results.", "values": {"mean_charges_e": {"Sr": 1.61, "Ca": 1.62, "Mn": 2.02, "Ti": 2.37, "O": -1.25}, "charges_of_unlike_sites_e": {"O1": -1.22, "O2": -1.19, "O3": -1.2, "O4": -1.22, "O5": -1.22, "O6": -1.25, "O7": -1.22, "O8": -1.24, "O9": -1.26, "O10": -1.26, "O11": -1.26, "O12": -1.21, "O13": -1.28, "O14": -1.25, "O15": -1.31, "O16": -1.32, "O17": -1.28, "O18": -1.25, "O19": -1.3, "O20": -1.33, "O21": -1.23, "O22": -1.26, "O23": -1.26, "O24": -1.28}, "mean_basin_volumes_Å3": {"Sr": 14.5, "Ca": 11.2, "Mn": 6.6, "Ti": 6.6, "O": 11.8}}, "structure": {"cell": {"a": 7.589, "b": 7.586, "c": 7.584, "alpha": 90.02, "beta": 90, "gamma": 89.99}, "sites": [["Sr", "1a", 0, 0, 0], ["Sr", "1a", -0.0014, 1.0008, 0.5011], ["Sr", "1a", 0.4885, -0.0015, 0.9969], ["Ca", "1a", 0.0249, 0.4976, 0.4851], ["Ca", "1a", 0.0191, 0.4966, 0.9766], ["Ca", "1a", 0.5117, 0.4951, 0.9772], ["Ca", "1a", 0.4895, -0.0004, 0.5092], ["Ca", "1a", 0.5103, 0.4964, 0.4805], ["Mn", "1a", 0.2545, 0.2524, 0.2428], ["Mn", "1a", 0.2548, 0.2518, 0.742], ["Mn", "1a", 0.2547, 0.7437, 0.2428], ["Mn", "1a", 0.2547, 0.7442, 0.7423], ["Mn", "1a", 0.751, 0.2506, 0.7404], ["Ti", "1a", 0.7529, 0.2519, 0.2439], ["Ti", "1a", 0.7513, 0.7444, 0.7398], ["Ti", "1a", 0.7533, 0.7443, 0.2437], ["O", "1a", 0.2273, 0.2323, -0.0074], ["O", "1a", 0.2119, 0.498, 0.2239], ["O", "1a", 0.2726, 0.4978, 0.7731], ["O", "1a", 0.2223, 0.7642, -0.0072], ["O", "1a", 0.2835, 0.2778, 0.4938], ["O", "1a", 0.2431, 0.9987, 0.7202], ["O", "1a", 0.2883, 0.7189, 0.4935], ["O", "1a", 0.2867, 0.9986, 0.2687], ["O", "1a", 0.498, 0.2863, 0.2169], ["O", "1a", 0.4977, 0.7095, 0.2121], ["O", "1a", 0.4981, 0.7593, 0.7716], ["O", "1a", 0.502, 0.2343, 0.7697], ["O", "1a", 0.7686, 0.0022, 0.7733], ["O", "1a", 0.7209, 0.2106, 0.4973], ["O", "1a", 0.7172, 0.7846, 0.4933], ["O", "1a", 0.7337, 0.999, 0.2118], ["O", "1a", 0.776, 0.291, 0.9887], ["O", "1a", 0.7282, 0.4938, 0.7039], ["O", "1a", 0.7768, 0.4977, 0.2941], ["O", "1a", 0.7795, 0.7064, -0.0074], ["O", "1a", 1.0043, 0.276, 0.714], ["O", "1a", 1.0082, 0.2278, 0.2662], ["O", "1a", 1.0082, 0.7692, 0.2709], ["O", "1a", 1.008, 0.7236, 0.7124]], "relaxed_in": "r²SCAN+U (U = 1.7 eV on Mn and 1.4 eV on Ti)", "starting_structure": "a calculated one from the Materials Project"}, "ground_state": {"method": "r²SCAN+U", "program": "our DFT code", "energy_above_hull_meV_per_atom": 25, "magnetic_order": "ferrimagnetic"}, "notes_on_the_results": {"notes": ["The remaining notes are on the crystal's structure and ground state.", "The crystal's relaxation moved far from the starting structure.", "In rougher runs, whose k-points may differ, another magnetic order lies only 2.6 meV per Mn above the one that is given, and has a gap in r²SCAN+U that is about 0.3 eV narrower."]}, "run_times": {"this_property": ["Our DFT code, r²SCAN+U single point with Bader charges (40 atoms, 96 k-points, spin-polarised): 1.7 min on 16 vCPUs (AMD EPYC)."]}}